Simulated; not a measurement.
{"formula": "Tl3Pr2PmS6", "space_group": "C2/m", "property": "relaxed structure and formation energy", "method": {"name": "r²SCAN+rVV10", "program": "our DFT code"}, "notes": ["A learned potential took the relaxation's first steps, and DFT finished it. No distortion of lower symmetry was looked for, except any that an order of spins or orbitals brings, so the crystal may be unstable against one.", "The values with spin–orbit coupling rest on a further run, with no atom moved. All the others leave it out. In our tests on six compounds, our DFT code and VASP differed by 0.01 eV per atom on average in the coupling's effect on the formation energy.", "The hull is built from a list of measured and predicted phases of these elements, in the same method. Most of those were relaxed by a learned potential and then loosely by DFT, which in a few left the potential's cell as it was.", "The density takes Pm's mass number as 145.", "A label such as Tl1 counts that element's sites, in the structure's order.", "Our list of phases has no other structure of this formula, so none was compared.", "Pr and Pm are calculated as trivalent, with their 4f electrons held in the core, so those moments and levels are left out. Their PAW files are pslibrary's, regenerated with an added f projector that was set by agreement with VASP.", "Holding 4f in the core leaves false steps in formation energy from one lanthanide to the next. The energy above the hull mostly cancels these steps. A frozen 4f shell overstates the lanthanides' contraction. In our r²SCAN tests against measured cells, insulators' volumes were typically 2% too large with Pr or Nd and 1 to 2% too small with Dy to Tm, against 0.5% too large with Y, La or Lu.", "Promethium has no stable isotope, so this crystal is radioactive.", "The gap in r²SCAN+rVV10 is typically 20 to 30% too narrow, by our tests.", "Its values with spin–orbit coupling are our DFT code's without it, plus the changes that VASP finds in r²SCAN, since our DFT code can't add it with our PAW files that hold 4f electrons in the core."], "values": {"formation_energy_eV_per_atom": -1.674, "energy_above_hull_meV_per_atom": 0, "band_gap_eV": 1.73, "gap_is_direct": false, "least_direct_gap_eV": 2.35, "density_g_per_cm3": 6.13, "volume_Å3_per_atom": 27.81, "magnetic_order_without_4f_moments": "none", "formation_energy_with_spin_orbit_eV_per_atom": -1.64, "band_gap_with_spin_orbit_eV": 1.73, "least_direct_gap_with_spin_orbit_eV": 2.18, "dimensions_of_bonding": 3, "is_polar": false, "nearest_neighbours_Å": {"Pm–S": 2.83, "Pr–S": 2.87, "Tl–S": 3.22}, "neighbours": {"Tl1": "6 S (4 at 3.23 and 2 at 3.25 Å) [TlS₆ octahedron, angles 79 to 101°]", "Tl2": "6 S (2 at 3.22, 2 at 3.23 and 2 at 3.26 Å) [TlS₆ octahedron, angles 79 to 100°]", "Pr": "6 S at 2.87 Å [PrS₆ octahedron, angles 86 to 94°]", "Pm": "6 S at 2.83 Å [PmS₆ octahedron, angles 87 to 93°]", "S1": "1 Pm at 2.83 Å, 2 Pr at 2.87 Å and 3 Tl (2 at 3.22 and 1 at 3.25 Å)", "S2": "1 Pm at 2.83 Å, 2 Pr at 2.87 Å and 3 Tl (2 at 3.23 and 1 at 3.26 Å)"}, "lowest_mixture_of_other_formulas": [{"formula": "TlPrS2", "space_group": "R-3m", "share_of_atoms": 0.667, "formation_energy_eV_per_atom": -1.665, "structure_is_by_analogy": true}, {"formula": "TlPmS2", "space_group": "R-3m", "share_of_atoms": 0.333, "formation_energy_eV_per_atom": -1.695, "structure_is_by_analogy": true}], "energy_above_that_mixture_meV_per_atom": 0}, "structure": {"cell": {"a": 7.204, "b": 12.478, "c": 7.804, "beta": 107.92}, "sites": [["Tl", "2a", 0, 0, 0], ["Tl", "4g", 0, 0.333, 0], ["Pr", "4h", 0, 0.1667, 0.5], ["Pm", "2d", 0, 0.5, 0.5], ["S", "4i", 0.2404, 0, 0.7087], ["S", "8j", 0.234, 0.3354, 0.7078]], "relaxed_in": "r²SCAN+rVV10", "before_relaxation": {"source": "a calculated one from the Alexandria database", "space_group": "C2/m", "cell": {"a": 7.266, "b": 12.585, "c": 7.876, "beta": 107.91}, "sites": [["Tl", "2a", 0, 0, 0], ["Tl", "4g", 0, 0.3331, 0], ["Pr", "4h", 0, 0.1667, 0.5], ["Pm", "2d", 0, 0.5, 0.5], ["S", "4i", 0.2389, 0, 0.7053], ["S", "8j", 0.233, 0.3352, 0.7046]]}}, "notes_on_the_results": {"notes": ["Through its 6 S, each Tl shares edges with 6 Tl, 4 Pr and 2 Pm, and corners with 4 Pr and 2 Pm. Through its 6 S, Pr shares edges with 6 Tl, 3 Pr and 3 Pm, and corners with 6 Tl. Through its 6 S, Pm shares edges with 6 Tl and 6 Pr, and corners with 6 Tl.", "The formation energy is relative to hcp Tl, double hcp Pr, double hcp Pm and orthorhombic S₈.", "No moments survive from a start with parallel spins.", "The band gap is indirect, from the zone-boundary point k = (0, 0, 0.5) to the zone-boundary point k = (0.5, 0.5, −0.5). The least direct gap lies at a point near k = (0, 0.11, 0.5). Here k is in the reciprocal axes of the conventional cell.", "In VASP's r²SCAN, the gap with spin–orbit coupling is 1.79 eV, against 1.80 eV without it."], "on_the_method": {"known_error": "On compounds with a large volume per atom in our tests, it missed measured formation enthalpies by 0.06 eV per atom and volumes by 1.7% on average. Its competing phases and elements may have used any of our builds. Put on one zero, their energies agreed within 0.13 meV per atom in nine of ten, but about one magnetic run in fifty ended in another state."}}, "run_times": {"relaxation_and_ground_state": ["The learned potential PET-OMat, first guess at the structure, which DFT may not use (12 atoms): 8 s on 4 vCPUs (AMD EPYC).", "Our DFT code, r²SCAN+rVV10 single point (12 atoms, 30 k-points, spin-polarised): 16 s on 4 vCPUs (Intel Xeon).", "Our DFT code, r²SCAN+rVV10 relaxation, 2 runs (12 atoms): 13 s (5×5×5 k-mesh, 3 steps) and 15 s (30 k-points, 6 steps) on 16 vCPUs (Intel Xeon).", "Our DFT code, r²SCAN+rVV10 single point with band energies, 2 runs (12 atoms, 30 k-points): 11 s (bands at 47 k-points) and 12 s (bands at 77 k-points) on 16 vCPUs (Intel Xeon).", "Our DFT code, r²SCAN+rVV10 single point with band energies (12 atoms, 30 k-points, bands at 17 k-points): 26 s on 4 vCPUs (Intel Xeon)."]}}